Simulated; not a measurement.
{"formula": "MoFeAl", "space_group": "I4mm", "property": "magnetic ordering temperature, exchange couplings and magnons", "method": {"name": "r²SCAN linear response, with a classical Monte Carlo", "program": "The DFT code and UppASD 6.0.2"}, "notes": ["The spins are turned slightly, with all the electrons free to relax, and the energy is mapped on E = −Σ J e·e over pairs of unit vectors, so a positive J favours parallel spins.", "The Curie–Weiss temperature is much rougher than an ordering temperature, and can have the wrong sign where couplings compete.", "A coupling's neighbours are the number of such pairs that an atom of its first site has, on average.", "The remaining notes are on the crystal's structure and ground state.", "r²SCAN puts the magnetic metals Cr, Fe and Co too low in energy beside many of their compounds, so one that has been made can seem unstable, most of all where that element is among its competing phases.", "r²SCAN can give a metal moments that are too large, or that the real one lacks, and can choose the wrong order."], "caution": "Some of these results are doubtful; see the notes after them.", "structure": {"cell": {"a": 2.879, "c": 9.747}, "sites": [["Mo", "2a", 0, 0, 0], ["Fe", "2a", 0, 0, 0.3416], ["Al", "2a", 0, 0, 0.6898]], "relaxed_in": "r²SCAN", "starting_structure": "a calculated one from the Alexandria database"}, "values": {"neel_temperature_K": 397, "mean_field_temperature_K": 639, "curie_weiss_temperature_K": -401, "model_keeps_the_order": true, "magnon_bandwidth_meV": 308, "fastest_magnon_speed_km_per_s": 95, "mean_spins_with_what_they_induce_μB": {"Fe": 1.31}, "chief_couplings": [{"pair": "Fe–Fe", "distance_Å": 2.88, "neighbours": 4, "spins": "opposed", "J_meV": -33.7}, {"pair": "Fe–Fe", "distance_Å": 4.07, "neighbours": 2, "spins": "parallel", "J_meV": -2.9}, {"pair": "Fe–Fe", "distance_Å": 4.07, "neighbours": 2, "spins": "parallel", "J_meV": -1.5}, {"pair": "Fe–Fe", "distance_Å": 5.76, "neighbours": 4, "spins": "parallel", "J_meV": 5.0}, {"pair": "Fe–Fe", "distance_Å": 6.44, "neighbours": 8, "spins": "opposed", "J_meV": -2.6}, {"pair": "Fe–Fe", "distance_Å": 6.67, "neighbours": 16, "spins": "half opposed", "J_meV": 2.6}, {"pair": "Fe–Fe", "distance_Å": 7.81, "neighbours": 4, "spins": "parallel", "J_meV": 1.1}, {"pair": "Fe–Fe", "distance_Å": 7.81, "neighbours": 4, "spins": "opposed", "J_meV": 0.2}]}, "ground_state": {"method": "r²SCAN", "program": "dft", "energy_above_hull_meV_per_atom": 128, "magnetic_order": "antiferromagnetic"}, "notes_on_the_results": {"notes": ["In this calculation it is a metal.", "All of one atom's couplings add up to: Fe +164 meV. In such a sum each counts as positive where it favours this order. The model fades them out between 12 and 24 Å, and each sum is of the faded ones, though the chief couplings are given whole. In the model, parallel spins lie 135 meV per spin above this order, with the structure held.", "In the model this order is stable against every small turn, so no spiral, canting or other order lies lower. But the DFT code, with all the couplings that its k-mesh gives and none faded out, warned that the order is unstable. So it is doubtful that the order holds, though the model keeps it.", "The magnons are from linear spin-wave theory without anisotropy. The long waves' speed in the slowest direction couldn't be settled. The higher magnons would be broadened by the electrons' spin flips.", "The response is on a k-mesh of 1,296 points, with a smearing of 0.1 eV.", "A metal's distant couplings converge slowly. In our test on 142 metals of up to 16 atoms, by the force theorem, a k-mesh 1.5 times as fine, with the couplings faded out by 36 Å, changed the mean-field temperature by a median 1%. It changed those stiffnesses and magnon speeds that we would give as values by a median 3%, and one in ten by over 14%, and it reversed the order's stability against small turns in 9 of the metals."]}, "run_times": {"this_property": ["r²SCAN single point (6 atoms, 200 k-points, spin-polarised, light settings): 6 s on 4 vCPUs (Intel Xeon).", "r²SCAN single point with exchange couplings (6 atoms, 1,296 k-points, spin-polarised): 12 min on 8 vCPUs (Intel Xeon).", "UppASD, classical Heisenberg Monte Carlo temperature scan with the model's ground state and spin waves (2 spins and 1,416 couplings per cell, supercells of some thousands of spins): 5.0 min on 4 vCPUs (AMD EPYC).", "Together these used 1.9 vCPU-hours."]}}